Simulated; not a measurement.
{"formula": "SrScAsH2", "space_group": "Cmcm", "property": "optical response and colour of a metal", "method": {"name": "r²SCAN", "program": "dft", "known_error": "In our tests on 21 metals, its reflectance near 633 nm missed the measured one by 4 percentage points in the median, but by 19 to 28 in copper, TiN and AuAl₂, and in an earlier test by 38 in VN."}, "notes": ["The spectrum is that of independent particles, without local fields or spin–orbit coupling. The free electrons' damping isn't calculated, but taken as 0.1 eV. The transitions between bands are smeared by 0.1 eV, and their lifetimes, which would smooth peaks and dips, are left out.", "A reflectance is a flat surface's at normal incidence, and the colour is that of its mirror reflection in daylight. They and ε are means over polarisations. The film is free-standing and has that mean ε, and the sunlight is AM1.5G. The sphere is far smaller than the wavelength, and a value for a range is a mean over photon energy."], "caution": "Some of these results are doubtful; see the notes after them.", "structure": {"cell": {"a": 3.881, "b": 11.966, "c": 7.352}, "sites": [["Sr", "4c", 0, 0.2692, 0.25], ["Sc", "4a", 0, 0, 0], ["As", "4c", 0, 0.5442, 0.25], ["H", "8f", 0, 0.1669, 0.5578]], "relaxed_in": "r²SCAN", "starting_structure": "a calculated one from the Alexandria database"}, "values": {"unscreened_plasma_energy_of_free_electrons_eV": null, "polarisation_of_plasmon_and_onset": "none, as they are those of the mean ε", "lowest_plasmon_eV": null, "interband_onset_eV": null, "reflectance_percent": {"450 nm": 37, "550 nm": 34, "633 nm": 30, "650 nm": 30}, "permittivity_at_633_nm": {"ε1": 11, "ε2": 3.9}, "interband_ε2": {"0.5 eV": 4.8, "0.75 eV": 5.0, "1 eV": 3.9, "1.25 eV": 3.2, "1.5 eV": 2.8, "2 eV": 4.3, "3 eV": 10, "5 eV": 5.4}, "colour_CIELAB": {"L*": 64, "a*": -1, "b*": -5, "C*": 5}, "sunlight_absorbed_by_an_opaque_piece_percent": 70, "daylight_through_a_10_nm_film_percent": 48, "width_of_hyperbolic_range_eV": 0.0, "absorption_of_a_small_sphere_in_water_um2_per_um3": {"400 to 700 nm": 7.9, "700 to 1350 nm": 2.3}, "mean_interband_ε2_from_800_to_2500_nm": 3.9}, "ground_state": {"method": "r²SCAN", "program": "dft", "energy_above_hull_meV_per_atom": 0, "magnetic_order": "none"}, "notes_on_the_results": {"notes": ["In this method it is a semimetal, whose few free carriers depend on how the Fermi level is smeared. Their plasma energy comes out about 0.2 eV (0.2 along a, 0.0 along b and 0.4 along c), which is too rough to count as a value, and the plasmon gets none either.", "Up to 8 eV, the mean ε₂ of the transitions between bands has local peaks of 11 at 2.9 eV and 6.5 at 6.2 eV. It is already over 1 at 0.3 eV, the lowest energy that is looked at, so no onset is given.", "At 633 nm, by axis, ε is 13 + 8.4i along a, 7.8 + 0.21i along b and 12 + 3.2i along c. Depending on the polarisation, it reflects 37% along a, 22% along b and 31% along c, a contrast of 15 points.", "The absorption of a small sphere of it in water has no strong, clear peak between 0.5 and 5 eV, but rises to 47 μm² per μm³ by 5 eV. The sphere's plasmon needs ε₁ near −3.5 and a small ε₂.", "From 7.04 eV to 7.61 eV, ε₁ is negative for one polarisation and positive for another, and that is the widest of several such stretches. But to count as hyperbolic it has to be larger in size than ε₂ in both, and no such range is 0.05 eV wide. Within that stretch it comes nearest at 7.24 eV, where ε is −1.4 + 3.8i along a, −1.1 + 5.4i along b and 0.96 + 3.0i along c.", "The remaining notes are on the crystal's structure and ground state.", "The ground state's bands, in r²SCAN, touch or overlap only slightly, and that functional can close a real gap."]}, "run_times": {"this_property": ["r²SCAN single point with independent-particle optics (10 atoms, 400 k-points, 109 bands, k·p interpolation between the k-points): 69 s on 4 vCPUs (AMD EPYC)."]}}